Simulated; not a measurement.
{"formula": "AgCu2PS4", "space_group": "I-42m", "property": "Seebeck coefficient against doping and temperature", "of": {"carriers": "electrons"}, "method": {"name": "Boltzmann equation at a constant relaxation time, on r²SCAN's bands with spin–orbit coupling", "program": "The DFT code and BoltzTraP2 26.3.1", "known_error": "In our only tests with gaps over 1 eV in r²SCAN, on three oxides and TiCoSb, whose gaps reach 2.2 eV, it fell short of all 14 measured coefficients, typically by a third."}, "notes": ["BoltzTraP2 interpolated the bands from 297 k-points that symmetry leaves distinct, and misses further points near the edges by about 2 meV.", "Each mass is that of one parabolic band with as many electrons and the same conductivity or Seebeck coefficient.", "The values without an axis are for grains of all orientations side by side.", "While one sign of carrier conducts, the coefficient depends on how the relaxation time changes with energy, and not on its length. The second set of values has scattering in proportion to the density of states, which in doped crystals missed measurements by more, nearly always falling short, and sometimes had the wrong sign.", "Doping only moves the Fermi level in the static crystal's bands, which is crude at 10²¹ per cm³. Phonon drag and polarons are left out, and whether the crystal can be so doped or so heated isn't calculated.", "The remaining notes are on the crystal's structure and ground state.", "r²SCAN puts Cu's and Ag's filled d levels too high, so such a compound's gap is typically 0.6 to 1.1 eV too narrow, and can close."], "caution": "Some of these results are doubtful; see the notes after them.", "structure": {"cell": {"a": 5.503, "c": 9.73}, "sites": [["Ag", "2a", 0, 0, 0], ["Cu", "4d", 0, 0.5, 0.25], ["P", "2b", 0, 0, 0.5], ["S", "8i", 0.2139, 0.2139, 0.3722]], "relaxed_in": "r²SCAN", "starting_structure": "a calculated one from the Alexandria database"}, "values": {"net_doping_per_cm3": [1e+18, 1e+19, 1e+20, 1e+21], "seebeck_coefficient_microvolt_per_K": {"300 K": [-323, -154, -108, -55], "600 K": [-518, -332, -201, -106], "900 K": [-651, -456, -280, -142]}, "seebeck_coefficient_with_scattering_by_density_of_states_microvolt_per_K": {"300 K": [-258, -87, 53, -12], "600 K": [-383, -191, -27, 18], "900 K": [-480, -284, -100, 11]}, "seebeck_coefficient_by_axis_microvolt_per_K": {"a": {"300 K": [-325, -159, -124, -58], "600 K": [-536, -350, -218, -110], "900 K": [-666, -471, -293, -145]}, "c": {"300 K": [-319, -146, -67, -41], "600 K": [-475, -287, -149, -88], "900 K": [-601, -406, -234, -131]}}, "conductivity_over_relaxation_time_1e18_per_ohm_m_s": {"300 K": [0.1, 0.94, 5.3, 25], "600 K": [0.057, 0.54, 4.0, 23], "900 K": [0.034, 0.34, 3.0, 21]}, "conductivity_over_relaxation_time_by_axis_1e18_per_ohm_m_s": {"a": {"300 K": [0.099, 0.91, 5.7, 31], "600 K": [0.06, 0.57, 4.5, 29], "900 K": [0.039, 0.39, 3.5, 27]}, "c": {"300 K": [0.11, 0.98, 4.4, 11], "600 K": [0.051, 0.47, 2.9, 11], "900 K": [0.024, 0.24, 1.9, 10]}}, "undoped_seebeck_coefficient_microvolt_per_K": {"900 K": -343}, "undoped_seebeck_coefficient_with_scattering_by_density_of_states_microvolt_per_K": {"900 K": -859}, "undoped_seebeck_coefficient_by_axis_microvolt_per_K": {"a": {"900 K": -372}, "c": {"900 K": -253}}, "undoped_conductivity_over_relaxation_time_1e18_per_ohm_m_s": {"900 K": 0.00045}, "undoped_conductivity_over_relaxation_time_by_axis_1e18_per_ohm_m_s": {"a": {"900 K": 0.00051}, "c": {"900 K": 0.00034}}, "undoped_carriers_of_each_sign_per_cm3": {"900 K": 9200000000000000.0}, "fermi_level_above_the_conduction_band_bottom_eV": {"300 K": [-0.03, 0.05, 0.16, 0.3], "600 K": [-0.15, -0.03, 0.1, 0.28], "900 K": [-0.34, -0.16, 0.03, 0.25]}, "conductivity_mass_in_electron_masses": {"300 K": [0.28, 0.3, 0.54, 1.1], "600 K": [0.5, 0.53, 0.71, 1.2], "900 K": [0.83, 0.84, 0.94, 1.3]}, "seebeck_mass_in_electron_masses": {"300 K": [0.26, 0.29, 0.85, 1.9], "600 K": [0.6, 0.66, 1.0, 1.9], "900 K": [1.1, 1.2, 1.3, 1.9]}, "highest_power_factor_over_relaxation_time_1e10_W_per_m_K2_s": {"300 K": 8.8, "600 K": 26, "900 K": 43}, "doping_at_that_power_factor_per_cm3": {"300 K": 4e+20, "600 K": 9e+20, "900 K": 1e+21}, "seebeck_coefficient_at_that_power_factor_microvolt_per_K": {"300 K": -85, "600 K": -111, "900 K": -142}, "with_a_coefficient_of_at_least_100_microvolt_per_K": {"highest_power_factor_over_relaxation_time_1e10_W_per_m_K2_s": {"300 K": 7.9}, "doping_at_that_power_factor_per_cm3": {"300 K": 2e+20}, "seebeck_coefficient_at_that_power_factor_microvolt_per_K": {"300 K": -100}}, "gap_of_these_bands_eV": 1.62}, "ground_state": {"method": "r²SCAN", "program": "dft", "energy_above_hull_meV_per_atom": 0, "magnetic_order": "none"}, "notes_on_the_results": {"notes": ["The bands have a gap of 1.62 eV, against a gap of 1.63 eV without spin–orbit coupling.", "Within 0.3 eV of their bottom, the conduction bands have minima at Γ (one valley) and at the zone-boundary point k = (0.5, 0.5, 0) (2 valleys, 0.16 eV higher). Here k is in the reciprocal axes of the conventional cell. Valleys with a barrier of under 15 meV between them count as one.", "The undoped values hang on the gap, and the coefficient above all on the assumption that electrons and holes have the same relaxation time. At 900 K they hold only for a perfect crystal, since a real one's defects can outnumber so few carriers. At 900 K the coefficient can be tens of μV/K off, since the sums count no state over 18 kT from the Fermi level. At 300 and 600 K the gap is too wide for the sums to give them.", "The highest power factor is sought among the dopings of 10¹⁷ to 10²¹ per cm³ that give the coefficient the carriers' own sign, and leave the Fermi level within 0.5 eV of the gap. At 900 K it is still rising at one of those limits. At 300 K its coefficient is under 100 μV/K in size, so the carriers' own conduction of heat would leave a poor thermoelectric."]}, "run_times": {"this_property": ["r²SCAN+SOC single point with band energies, 3 runs (8 atoms, 75 k-points): from 10 s (bands at 30 k-points) to 28 s (bands at 157 k-points) on 16 vCPUs (AMD EPYC), summing to 65 s.", "BoltzTraP2, band interpolation and Boltzmann transport (8 atoms, 16 bands, 297 irreducible k-points): 8 s on 4 vCPUs (Intel Xeon).", "BoltzTraP2, band interpolation and search for valleys (8 atoms, 16 bands, 297 irreducible k-points): 3 s on 4 vCPUs (Intel Xeon).", "Together these used 18 vCPU-minutes."]}}